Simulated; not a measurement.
{"formula": "BaCuMg2Se4", "space_group": "Cmcm", "property": "band gap", "method": {"name": "HSE06, without phonons or spin–orbit coupling", "program": "dft", "known_error": "In our tests HSE06 closed several narrow gaps, of up to 0.3 eV, and an optical one of 0.75 eV. A zero can also be false where the real crystal has a lower symmetry."}, "notes": ["The calculation keeps the crystal's symmetry, so it could miss a gap that needs orbitals or charges to order, or atoms to pair."], "structure": {"cell": {"a": 4.005, "b": 13.734, "c": 13.76}, "sites": [["Ba", "4c", 0, 0.1187, 0.25], ["Cu", "4c", 0, 0.8415, 0.25], ["Mg", "8f", 0, 0.3755, 0.0544], ["Se", "4a", 0, 0, 0], ["Se", "4c", 0, 0.4351, 0.25], ["Se", "8f", 0, 0.2576, 0.6073]], "relaxed_in": "r²SCAN", "starting_structure": "a calculated one from the Alexandria database"}, "values": {"band_gap_eV": 0.0}, "ground_state": {"method": "r²SCAN", "program": "dft", "energy_above_hull_meV_per_atom": 100, "band_gap_eV": 0.0, "magnetic_order": "none"}, "run_times": {"this_property": ["HSE06 single point with band energies (16 atoms, 40 k-points, bands at 7 k-points): 71 s on 16 vCPUs (AMD EPYC).", "HSE06 single point (16 atoms, 40 k-points): 52 s on 16 vCPUs (AMD EPYC).", "Together these used 33 vCPU-minutes."]}}